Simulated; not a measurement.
{"formula": "MoCr3B4", "space_group": "Imm2", "property": "altermagnetism and spin splitting", "method": {"name": "r²SCAN", "program": "dft", "known_error": "Its classing of a given order agreed with a second analysis for all 137 antiferromagnets in our tests, so it is as sure as the calculated order and structure."}, "notes": ["The remaining notes are on the crystal's structure and ground state.", "r²SCAN puts the magnetic metals Cr, Fe and Co too low in energy beside many of their compounds, so one that has been made can seem unstable, most of all where that element is among its competing phases.", "r²SCAN can give a metal moments that are too large, or that the real one lacks, and can choose the wrong order."], "values": {"is_altermagnet": false, "largest_spin_moment_within_a_sphere_μB": 1.18}, "structure": {"cell": {"a": 2.973, "b": 2.986, "c": 16.004}, "sites": [["Mo", "2a", 0, 0, 0], ["Cr", "2a", 0, 0, 0.3934], ["Cr", "2b", 0, 0.5, 0.2533], ["Cr", "2b", 0, 0.5, 0.6485], ["B", "2a", 0, 0, 0.5488], ["B", "2a", 0, 0, 0.8529], ["B", "2b", 0, 0.5, 0.1126], ["B", "2b", 0, 0.5, 0.7903]], "relaxed_in": "r²SCAN", "starting_structure": "a calculated one from the Open Quantum Materials Database"}, "ground_state": {"method": "r²SCAN", "program": "dft", "energy_above_hull_meV_per_atom": 22, "magnetic_order": "antiferromagnetic"}, "notes_on_the_results": {"notes": ["In the calculated order, spins are opposed in half of the Cr2–Cr3 pairs at 2.69 Å and in all of the Cr2–Cr2 pairs at 2.98 Å. An element's sites are numbered as they come in the structure. The real crystal's pattern can be another.", "It isn't an altermagnet, since a translation takes one spin's atoms to the other's, which makes the two spins' bands the same at every k-point. None of the orders that were searched is one."]}}